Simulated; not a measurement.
{"formula": "Sr8Ga3N8", "space_group": "C2/m", "property": "plasma frequency and Fermi velocity", "method": {"name": "r²SCAN", "program": "The DFT code and BoltzTraP2 26.3.1", "known_error": "In our tests on 28 metals, its plasma frequencies missed the measured ones by 13% in the median and were mostly too high, most of all in the magnets Fe and FeSn, at 1.7 and 2.6 times the measured."}, "notes": ["BoltzTraP2 interpolated the bands from 432 irreducible k-points. The sums over the Fermi surface are at 300 K, without spin–orbit coupling. The plasma frequency is Drude's, unscreened. All electrons are taken to have one mean free path λ, which isn't calculated. Correlations that make electrons heavier are left out.", "These are the figures of the magnetic order that is given, and can change much with that order.", "The remaining notes are on the crystal's structure and ground state.", "r²SCAN can give a metal moments that are too large, or that the real one lacks, and can choose the wrong order."], "caution": "The crystal's structure or ground state is in some doubt; see the notes after the results.", "structure": {"cell": {"a": 18.931, "b": 5.345, "c": 7.645, "beta": 106.79}, "sites": [["Sr", "4i", 0.097, 0, 0.4504], ["Sr", "4i", 0.1748, 0, 0.9849], ["Sr", "4i", 0.3045, 0, 0.6876], ["Sr", "4i", 0.4646, 0, 0.2459], ["Ga", "2a", 0, 0, 0], ["Ga", "4i", 0.3108, 0, 0.2975], ["N", "4i", 0.027, 0, 0.7921], ["N", "4i", 0.2146, 0, 0.3347], ["N", "4i", 0.3205, 0, 0.0586], ["N", "4i", 0.3976, 0, 0.5015]], "relaxed_in": "r²SCAN", "starting_structure": "a calculated one from the Alexandria database"}, "values": {"plasma_frequency_eV": 1.05, "rms_fermi_velocity_1e5_m_per_s": 3.14, "resistivity_times_mean_free_path_1e-16_ohm_m2": 162, "lowest_plasma_frequency_eV": 0.83, "highest_plasma_frequency_eV": 1.34, "resistivity_times_mean_free_path_along_best_axis_1e-16_ohm_m2": 95.3, "resistivity_times_mean_free_path_along_worst_axis_1e-16_ohm_m2": 280, "spin_polarisation_of_current_percent": -38}, "ground_state": {"method": "r²SCAN", "program": "dft", "energy_above_hull_meV_per_atom": 40, "magnetic_order": "ferromagnetic", "kind_of_order_is_decided_in_this_method": false}, "notes_on_the_results": {"notes": ["The plasma frequency is 1.34 eV at 10° from c, 0.92 at 10° from the normal to the bc plane and 0.83 along b, with a root mean square of 1.05.", "The resistivity times λ is 95.3 × 10⁻¹⁶ Ω m² at 4° from c, 222 along b and 280 at 4° from the normal to the bc plane, with a harmonic mean of 162.", "The mean plasma frequency is 0.59 eV for the majority spin and 0.87 eV for the minority spin, which add in squares. In these sums the two spins have 0.06 and 0.02 states per eV and atom, with root-mean-square velocities of 2.01 and 5.31 × 10⁵ m/s. With one relaxation time, the current's spin polarisation is 38%, in favour of the minority spin.", "The remaining notes are on the crystal's structure and ground state.", "The magnetic order is undecided, since no order with opposed spins was tried."]}, "run_times": {"this_property": ["r²SCAN single point with band energies, 5 runs (19 atoms, 240 k-points, spin-polarised): from 38 s (bands at 58 k-points) to 76 s (bands at 320 k-points) on 16 vCPUs (AMD EPYC), summing to 4.9 min.", "BoltzTraP2, band interpolation and Boltzmann transport, 3 runs (19 atoms, 6 bands): from 3 s (58 irreducible k-points) to 4 s (432 irreducible k-points) on 4 vCPUs (AMD EPYC), summing to 10 s.", "Together these used 79 vCPU-minutes."]}}